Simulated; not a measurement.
{"property": "adsorption energy", "adsorbate": "SiH3(NiPr2)", "adsorbate_name": "(diisopropylamino)silane", "adsorbate_formula": "C6H17NSi", "surface": "TiN(111), with a full layer of O in the places of the next N, and H on one O in three", "series": ["Adsorption of the monoaminosilanes on TiN(111), with a full layer of O in the places of the next N, and H on one O in three, changing the amino group", "Adsorption of SiH3(NiPr2) on the metals, nitrides and oxides that meet in selective deposition, changing the surface", "Adsorption of SiH3(NiPr2) on TiN(111), changing how the surface is ended"], "definition": "The energy of the slab with one adsorbate, less those of the relaxed clean slab and the free adsorbate, so that a negative one means binding. It has no zero-point, thermal or spin–orbit term.", "method": "Plane-wave PAW DFT, with a dipole correction and Gaussian smearing of 0.2 eV, extrapolated to none. r²SCAN+rVV10 relaxed the slabs at a cutoff of 570 eV with a shifted 2×2 mesh, and their energies are single points with a shifted 3×3 mesh. rev-vdW-DF2 and vdW-DF2 each relaxed the lowest structure and its references again, with no search of its own (so a looser form may be lower in it) and with the slab scaled to its own lattice, at 510 eV (570 for vdW-DF2). The free adsorbate is in a box, at Γ with 0.01 eV of smearing, relaxed from a conformer that the learned potential OrbMol chose. The DFT code's cutoffs are the middle of a smooth edge, and its single points have its search for lower electronic states. The slab's runs have no spin.", "slab": "The slab was cut from the bulk crystal, with 7 atomic layers, of which 4 are Ti. The lowest 3 are held at the bulk's places. A held layer of O covers its back. Its cell has 48 Ti, 36 N, 24 O and 4 H, and one adsorbate on one side, which is 1.08 per nm².", "search": "The learned potential PET-MAD with D3 and another learned potential proposed poses from 240 starts and 48 further moves. DFT took a few steps in 10 trials, and went on to relax 4. The search was for the whole molecule, and didn't look for its reactions, whose products may lie much lower. Starts were put in contact, so a barrier may lie between the gas and a structure here.", "known_errors": "This sort of face wasn't checked against measurements. On others r²SCAN+rVV10 mostly bound small adsorbates too strongly, with mean errors of 23% for atoms, radicals and CO on bare metals, 31% for other molecules there and 41% on bare conducting compounds. Against the RPA on its own structures, on Cu, Ru, Mo and TiN, r²SCAN+rVV10 bound molecules more strongly by 0.42 eV on average (44%, in 38 cases), and atoms and radicals by 0.45 eV (12%, in 17). rev-vdW-DF2 did so by 21% and 13%. In 70 random cases, two searches that were at least as thorough as this one differed by over 0.05 eV in five (by up to 1.2 eV, or about 50%), and in a sixth only one of them found a minimum with the molecule whole. So a lower structure is missed in a few per cent or more. In 25 cases, 1.3 to 2 times the area moved the energy by 0.02 eV on average (1%), and 0.19 at most. On ten metallic faces two more held layers moved CO's and O's energies by 0.06 eV on average (2%), and by 0.13 at most.", "notes": ["The full, ordered layer is an idealised ending."], "adsorption_energy_eV": {"r²SCAN+rVV10": -0.97, "rev-vdW-DF2": -0.88, "vdW-DF2": -0.78}, "agreement": "The 3 functionals agree on the sign. They span 0.19 eV, or 20% of r²SCAN+rVV10's value.", "log10_of_the_desorption_rate_per_s": {"about": "Only an estimate, which takes the binding energy for the barrier. Its prefactor of 1e16 per second is assumed, and could be off by two or three powers of ten. Each 0.1 eV of error in the energy is about another, and r²SCAN+rVV10 mostly binds too strongly, so the true rate is probably higher, and may lie outside the range. A reaction may come first.", "150 °C": {"r²SCAN+rVV10": 4, "range_over_the_functionals": [4, 7]}, "300 °C": {"r²SCAN+rVV10": 7, "range_over_the_functionals": [7, 9]}}, "in_r²SCAN+rVV10": {"geometry": {"about": "A bond here is a distance within 0.4 Å of the sum of two covalent radii, or 0.3 Å with H.", "binding": "No atom of it is within bonding distance of the surface. It accepts 1 hydrogen bond.", "hydrogen_bonds_ang": [{"surface O–H···N": 1.7}], "height_of_its_lowest_C_over_the_outermost_O_ang": 2.78, "its_most_changed_bonds_free_and_adsorbed_ang": {"Si–N": [[1.715, 1.762]], "C–N": [[1.469, 1.507], [1.471, 1.492]], "Si–H": [[1.495, 1.476], [1.484, 1.492], [1.485, 1.48]]}, "largest_move_in_the_slab_but_for_H_ang": {"Ti": 0.03}, "shortest_distance_to_its_periodic_images_ang": 4.14}, "parts_of_the_energy_eV": {"straining_the_slab": 0.1, "straining_the_adsorbate": 0.21, "between_its_periodic_images_without_the_slab": -0.02, "joining_the_two_in_those_shapes": -1.26}, "rVV10's_term_within_the_whole_eV": -0.59, "bader_charges_e": {"net_on_the_adsorbate's_atoms": 0.08, "at_its_closest_bonds_before_and_after": {"surface H (which had bonds to 1 O)": [0.61, 0.62], "adsorbate N (which had bonds to 2 C and 1 Si)": [-1.54, -1.48]}}, "dipole_of_the_free_adsorbate_debye": 1.41, "work_function_clean_and_covered_eV": [3.53, 3.24], "d_band_centre_of_the_clean_site_from_the_fermi_level_eV": {"Ti": 0.76}, "other_relaxed_structures": [{"binding": "No atom of it is within bonding distance of the surface, and it has no ordinary hydrogen bond.", "energy_from_the_same_zero_eV": -0.76}], "structure": {"about": "In Å, from the slab's nearest atom, with z along the outward normal.", "cell_ang": [[10.347, 0.0, 0.0], [-5.174, 8.961, 0.0], [0.0, 0.0, 31.0]], "adsorbate": ["Si -1.64 -0.95 1.93", "H -2.72 -0.21 1.25", "H -2.01 -1.05 3.38", "H -1.51 -2.33 1.40", "C 1.08 -1.93 3.13", "C 1.09 -1.10 1.84", "C 2.43 -0.38 1.68", "N -0.08 -0.17 1.69", "C 0.08 1.22 2.21", "C -1.13 2.08 1.85", "C 0.34 1.30 3.71", "H 1.17 -1.31 4.02", "H 0.17 -2.53 3.22", "H 1.93 -2.62 3.12", "H 0.99 -1.80 1.01", "H 2.68 0.21 2.55", "H 2.44 0.25 0.79", "H 3.20 -1.14 1.54", "H 0.95 1.64 1.68", "H -1.99 1.83 2.48", "H -1.41 1.96 0.81", "H -0.88 3.12 2.04", "H 1.27 0.83 4.01", "H 0.39 2.35 4.01", "H -0.48 0.83 4.27"], "nearest_atoms_of_the_slab": ["H 0.00 0.00 0.00", "O -2.50 1.52 -1.15", "O 2.68 1.53 -1.14", "O 0.09 -2.95 -1.13", "O 2.67 -1.47 -1.15", "O 0.08 3.02 -1.14", "O -2.49 -1.46 -1.15", "H -5.08 0.03 -0.06", "O 0.08 0.03 -1.02", "H -2.49 -4.43 -0.06", "H -2.49 4.48 -0.06", "Ti 3.46 0.03 -2.17", "Ti -1.60 2.96 -2.18", "Ti 0.98 -1.51 -2.16", "O -5.08 0.03 -1.03", "O -2.50 4.51 -1.03", "O -2.50 -4.45 -1.03", "Ti 0.98 1.58 -2.14", "Ti -1.69 0.04 -2.16", "Ti -1.59 -2.88 -2.16", "O 5.26 -2.96 -1.14"]}}, "as_the_other_functionals_relaxed_it": {"rev-vdW-DF2": {"lattice_longer_by_percent": 0.1, "distance_from_its_H_to_Ti_ang": 3.17}, "vdW-DF2": {"lattice_longer_by_percent": 2.5, "distance_from_its_H_to_Ti_ang": 3.29}}, "orbital_levels_from_the_vacuum_eV": {"about": "An empty level within 1.2 eV of the vacuum is left out.", "r²SCAN+rVV10": {"free_adsorbate": {"highest_filled": -5.15}}}, "runs_below": "They are those on the slab with its adsorbate, and any that ran out of memory. The references' had like inputs, and are left out with their warnings. The first steps were stopped after six on purpose, which the DFT code can call a failure.", "run_times": ["relaxations with a learned potential, and not DFT (137 atoms): 33 s on one shared H100.", "search for poses with the learned potential PET-MAD-S 1.6.0 and D3 (137 atoms): 1,144 s on 16 vCPUs (Intel Xeon).", "r²SCAN+rVV10 first steps from several poses in the DFT code, 3 runs (137 atoms): 479 to 1,269 s each on 8 vCPUs (AMD EPYC).", "r²SCAN+rVV10 relaxation, 4 runs (137 atoms): 243 to 476 s each on 8 vCPUs (AMD EPYC).", "run in the DFT code that needed more memory, 2 runs: 444 to 616 s each on 8 vCPUs (AMD EPYC).", "r²SCAN+rVV10 single point (137 atoms): 2,318 s on 16 vCPUs (Intel Xeon).", "r²SCAN+rVV10 single point, 2 runs (137 atoms): 501 to 522 s each on 8 vCPUs (AMD EPYC).", "rev-vdW-DF2 relaxation (137 atoms): 369 s on 8 vCPUs (AMD EPYC).", "rev-vdW-DF2 single point (137 atoms): 129 s on 8 vCPUs (AMD EPYC).", "vdW-DF2 relaxation (137 atoms): 444 s on 8 vCPUs (AMD EPYC).", "vdW-DF2 single point (137 atoms): 258 s on 16 vCPUs (Intel Xeon)."]}